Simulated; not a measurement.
{"material": "a (001) superlattice of rutile TiO₂ and GeO₂, with 1 and 1 planes of cations in turn, stress-free", "wanted": "its energy against competing phases", "series": ["a (001) superlattice of rutile TiO₂ and another oxide, with 1 and 1 planes of cations in turn, stress-free: that oxide changes", "a (hkl) superlattice of rutile TiO₂ and GeO₂, with 1 and 1 planes of cations in turn, stress-free: the layers' plane changes", "a (001) superlattice of rutile TiO₂ and GeO₂, stress-free: the number of planes of each changes"], "method": "Plane-wave PAW DFT in VASP 6.6.1 (a patched build, r10), at 0 K and without spin, in a neutral periodic cell, Ti₂Ge₂O₈. It has a cutoff of 600 eV, mostly the GW potentials, a correction for Pulay stress, and 24 k-points, moved a quarter of a step off Γ. The learned potential PET-MAD searched for distortions from 34 shaken starts, and PBEsol relaxed its lowest minimum. Each functional relaxed the atoms and the lattice itself, and went on downhill wherever a vibration at Γ was unstable, alone or with a strain, whose stiffness was taken from the learned potential. So only distortions with this cell's period were tried. Each other phase has its own search and relaxations, in a cell and on a k-mesh of its own. HSE06's energies are for the r²SCAN+rVV10 structures, as PBEsol's on a fine k-mesh plus the hybrid's change from it on a coarse one.", "definitions": "A formula unit is that of the undoped host, TiO₂, with its share of any added or missing atoms. Energies have no zero-point or thermal part, and no surfaces. A cell's framework is the bonds of the cations on Ti's sites, up to 1.3 times each one's mean length. The cell counts as its phase while it keeps most of the ideal framework's bonds, gains few others, and keeps roughly its shape, so it may be tilted, distorted, or rebuilt around a dopant. Coordinations are Hoppe's effective ones. Other compounds of these elements, which weren't tried, may lie lower.", "known_errors": ["Against measurements, where the first method is judged by marks that were set beforehand.", "The enthalpy from undoped rutile to anatase, brookite and α-PbO₂-type TiO₂, in r²SCAN+rVV10, PBEsol, the LDA and HSE06: 3 changes are off by 169%, 287%, 240% and 305% of their mean size (mark 50%); the sign is right in 0, 0, 0 and 0 of 3 (mark 100%). That misses.", "No superlattice has a check against measurements.", "No energy of splitting has a check against measurements.", "In four cases, finer k-meshes moved these energies by up to 1.5 meV per formula unit (6% of that difference), and HSE06's by up to 4 meV (1% of that one).", "The learned potential slightly favours polar forms. Of the first 135 cells that were searched again from another seed, two ended lower, by 1 and 4 meV per formula unit. "], "a_formula_unit_could_split_into": {"rutile TiO₂": 0.5, "rutile GeO₂": 0.5}, "its energy over the compounds into which it could split, in meV per formula unit": {"r²SCAN+rVV10": 23.0, "PBEsol": 9.0, "LDA": 12.3, "HSE06": 25.9, "methods_agree_on_the_sign": "yes"}, "each_phase_in_r²SCAN+rVV10": {"rutile": {"space_group": "Cmmm", "a_b_c_A": [4.517, 4.517, 2.895], "volume_per_formula_unit_A3": 29.53, "mean_bond_A_and_coordination": {"Ti": [1.944, 6.0], "Ge": [1.899, 6.0]}, "framework's_bonds": {"ideal": 24, "lost": 0, "new": 0}, "largest_shift_from_an_ideal_site_A": 0.03, "HSE06_gap_eV": 2.93}, "rutile TiO₂": {"space_group": "P4_2/mnm", "a_b_c_A": [4.584, 4.584, 2.951], "volume_per_formula_unit_A3": 31.0, "mean_bond_A_and_coordination": {"Ti": [1.954, 6.0]}, "framework's_bonds": {"ideal": 48, "lost": 0, "new": 0}, "largest_shift_from_an_ideal_site_A": 0.0, "HSE06_gap_eV": 3.4}, "rutile GeO₂": {"space_group": "P4_2/mnm", "a_b_c_A": [4.404, 4.404, 2.875], "volume_per_formula_unit_A3": 27.87, "mean_bond_A_and_coordination": {"Ge": [1.887, 6.0]}, "framework's_bonds": {"ideal": 48, "lost": 0, "new": 0}, "largest_shift_from_an_ideal_site_A": 0.0, "HSE06_gap_eV": 3.77}}, "run_times": ["a search with the learned potential PET-MAD, 3 runs (12 to 24 atoms): 45 to 63 s each on 16 vCPUs (AMD EPYC).", "PBEsol relaxation in VASP, 8 runs (12 to 24 atoms): 45 to 577 s each on 16 vCPUs (AMD EPYC, Intel Xeon).", "PBEsol forces on displaced atoms in VASP, 10 runs (12 to 24 atoms): 254 to 931 s each on 16 vCPUs (AMD EPYC, Intel Xeon).", "r²SCAN+rVV10 relaxation in VASP, 5 runs (12 to 24 atoms): 493 to 1,492 s each on 16 vCPUs (AMD EPYC, Intel Xeon).", "PBEsol permittivity and Born charges by perturbation theory in VASP, 4 runs (12 to 24 atoms): 195 to 1,226 s each on 16 vCPUs (AMD EPYC, Intel Xeon).", "r²SCAN+rVV10 forces on displaced atoms in VASP, 5 runs (12 to 24 atoms): 602 to 924 s each on 16 vCPUs (AMD EPYC, Intel Xeon).", "r²SCAN+rVV10 forces on a crystal that slides across the grid in VASP, 3 runs (12 to 24 atoms): 138 to 209 s each on 16 vCPUs (Intel Xeon).", "r²SCAN+rVV10 relaxation under constant forces in VASP (12 atoms): 526 s on 16 vCPUs (AMD EPYC).", "r²SCAN+rVV10 levels on a fine mesh in VASP (12 atoms): 195 s on 16 vCPUs (AMD EPYC).", "PBEsol relaxation under constant forces in VASP (12 atoms): 140 s on 16 vCPUs (AMD EPYC).", "PBEsol levels on a fine mesh in VASP, 4 runs (12 to 24 atoms): 110 to 295 s each on 16 vCPUs (AMD EPYC, Intel Xeon).", "LDA relaxation in VASP, 3 runs (12 to 24 atoms): 113 to 877 s each on 16 vCPUs (AMD EPYC).", "LDA forces on displaced atoms in VASP, 3 runs (12 to 24 atoms): 183 to 407 s each on 16 vCPUs (AMD EPYC, Intel Xeon).", "LDA permittivity and Born charges by perturbation theory in VASP (12 atoms): 217 s on 16 vCPUs (AMD EPYC).", "LDA relaxation under constant forces in VASP (12 atoms): 107 s on 16 vCPUs (AMD EPYC).", "LDA levels on a fine mesh in VASP (12 atoms): 61 s on 16 vCPUs (Intel Xeon).", "HSE06 single point in VASP, 3 runs (12 to 24 atoms): 218 to 667 s each on 32 vCPUs (AMD EPYC, Intel Xeon).", "dielectric-dependent hybrid single point in VASP (12 atoms): 359 s on 32 vCPUs (AMD EPYC)."]}